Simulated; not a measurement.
{"formula": "TbInO3", "space_group": "P6_3cm", "property": "band gap under pressure", "method": {"name": "r²SCAN, from cells of slightly less and more volume with the shape and atoms relaxed, at 0 K", "program": "our DFT code", "known_error": "In our tests of r²SCAN on nine mostly stiff crystals without moments, the gap's dE/d ln V was on average 1.0 eV from the measured one and its dE/dP 7 meV per GPa, though a soft crystal's error per GPa can be many times that; none of those tests used our PAW files with 4f in the core."}, "notes": ["With 4f held in the core, the band edges are those of the other electrons, and the real crystal may have a 4f level between them.", "The remaining notes are on the crystal's structure and ground state.", "Tb is calculated as trivalent, with its 4f electrons held in the core, so their moment and levels are left out. Its PAW file is pslibrary's, regenerated with an added f projector that was set by agreement with VASP.", "Tb's filled 4f level can really lie above the anions' bands, and narrow the gap greatly.", "The gap in r²SCAN is usually too narrow, unless a real 4f level lies inside it."], "caution": "The crystal's structure or ground state is in some doubt; see the notes after the results.", "structure": {"cell": {"a": 6.312, "c": 12.279}, "sites": [["Tb", "2a", 0, 0, 0], ["Tb", "4b", "1/3", "2/3", 0.0374], ["In", "6c", 0.3335, 0, 0.2712], ["O", "2a", 0, 0, 0.3027], ["O", "4b", "1/3", "2/3", 0.2429], ["O", "6c", 0.3053, 0, 0.1004], ["O", "6c", 0.3626, 0, 0.4402]], "relaxed_in": "r²SCAN", "starting_structure": "a measured one from the Crystallography Open Database"}, "values": {"gap_slope_with_pressure_meV_per_GPa": 23.1, "gap_slope_with_log_volume_eV": -3.7, "least_direct_gap_slope_with_log_volume_eV": -3.94, "hydrostatic_bulk_modulus_GPa": 160}, "ground_state": {"method": "r²SCAN", "program": "our DFT code", "energy_above_hull_meV_per_atom": 0, "band_gap_eV": 2.59, "magnetic_order_without_4f_moments": "none"}, "notes_on_the_results": {"notes": ["With 2% less and more volume (steps of 0.02 in ln V), and the shape and atoms relaxed, the pressure changes by +3.34 and −3.06 GPa, which is a bulk modulus of 160 GPa. Each 1% of volume changes a by 0.37% and c by 0.26%.", "The r²SCAN gap changes by +74 meV when squeezed and by −74 meV when stretched, so dE/d ln V is −3.70 eV and dE/dP is 23.1 meV per GPa.", "The least direct gap changes by +79 meV when squeezed and by −79 meV when stretched, so its dE/d ln V is −3.94 eV and its dE/dP is 24.6 meV per GPa.", "The remaining notes are on the crystal's structure and ground state.", "Learned potentials relaxed some other structures of this formula and put them higher, and DFT didn't calculate them, so one may still be lower."]}, "run_times": {"this_property": ["Our DFT code, r²SCAN relaxation in a fixed cell, 5 runs (30 atoms, 108 k-points): from 13 s (2 steps) to 31 s (4 steps) on 16 vCPUs (AMD EPYC), summing to 2.1 min.", "Our DFT code, r²SCAN single point with band energies, 3 runs (30 atoms, 32 k-points, bands at 36 k-points): 18 to 20 s each on 16 vCPUs (AMD EPYC), summing to 56 s.", "Together these used 49 vCPU-minutes."]}}